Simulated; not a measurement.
{"formula": "C18H54B2P2Si4", "space_group": "P-1", "property": "orbital make-up of the electronic states", "method": {"name": "r²SCAN+rVV10, with Löwdin's projections of the states", "program": "our DFT code", "known_error": "In our tests on 61 crystals, our DFT code and VASP agreed within 0.05 eV on a centre and 1 point on a share nine times in ten, but another choice of orbitals often changes a share by 10 to 60% of itself, and typically moves a centre by 0.1 eV, or by 0.3 for an early metal's d and 0.7 for a metal's p."}, "notes": ["Our DFT code projects the states on free atoms' orbitals, made orthogonal by Löwdin's method, and our own script averages over energy, so counts and shares are approximate.", "A shell's centre is the mean energy of the middle 80% of its filled states, over all its element's atoms, and its marks are the means around their 10% and 90% points. Its count includes its share of the bonds, so a formally empty shell has one too.", "Energies are from the valence-band top, and states are counted down to −12 eV, or −17 for Si 3p, B 2p, C 2p and P 3p. A shell may have gaps between its marks, so its centre is a mean and needn't be a level. Weight in a distant band can pull a mark far out, and the centre too.", "The shares of the highest filled and the lowest empty state are means over any states that are degenerate with them. Those within 0.3 eV can differ, since a flatter band nearby can outweigh that state.", "The remaining notes are on the crystal's structure and ground state.", "In a crystal of molecules, the gap in r²SCAN+rVV10 was typically 35 to 45% narrower than by G₀W₀ in our tests."], "caution": "Some of these results are doubtful; see the notes after them.", "values": {"filled_shells": {"Si 3p": {"electrons_per_atom": 1.9, "centre_eV": null, "lower_mark_eV": null, "upper_mark_eV": -0.5}, "B 2p": {"electrons_per_atom": 2.8, "centre_eV": -1.03, "lower_mark_eV": -3.6, "upper_mark_eV": -0.5}, "C 2p": {"electrons_per_atom": 3.6, "centre_eV": -3.33, "lower_mark_eV": -5.6, "upper_mark_eV": -0.9}, "P 3p": {"electrons_per_atom": 2.7, "centre_eV": null, "lower_mark_eV": null, "upper_mark_eV": -0.6}, "H 1s": {"electrons_per_atom": 0.8, "centre_eV": -4.59, "lower_mark_eV": -11.2, "upper_mark_eV": -1.2}}, "shares_within_0.3_eV_of_the_valence_band_top_percent": {"C 2p": 50, "Si 3p": 14, "H 1s": 13, "B 2p": 10, "P 3p": 9, "the rest": 4}, "shares_within_0.3_eV_of_the_conduction_band_bottom_percent": {"H 1s": 42, "C 2p": 5, "Si 3p": 3, "P 3p": 1, "B 2p": 1, "the rest": 49}, "shares_of_the_highest_filled_state_percent": {"C 2p": 57, "Si 3p": 18, "H 1s": 11, "P 3p": 6, "B 2p": 4, "the rest": 4}, "shares_of_the_lowest_empty_state_percent": {"H 1s": 44, "C 2p": 3, "Si 3p": 1, "the rest": 52}}, "structure": {"cell": {"a": 6.477, "b": 8.566, "c": 12.975, "alpha": 82.28, "beta": 84.52, "gamma": 78.19}, "sites": [["Si", "2i", 0.1241, 0.4683, 0.1639], ["Si", "2i", 0.2855, 0.0853, 0.2003], ["B", "2i", 0.3857, 0.752, 0.6426], ["C", "2i", 0.0214, 0.4257, 0.0411], ["C", "2i", 0.0775, 0.0231, 0.1335], ["C", "2i", 0.083, 0.3727, 0.7785], ["C", "2i", 0.171, 0.2784, 0.2609], ["C", "2i", 0.1989, 0.1733, 0.4818], ["C", "2i", 0.2327, 0.4934, 0.4118], ["C", "2i", 0.3738, 0.5469, 0.1275], ["C", "2i", 0.3691, 0.9106, 0.301], ["C", "2i", 0.483, 0.8842, 0.8926], ["P", "2i", 0.3117, 0.2928, 0.3729], ["H", "2i", 0.0158, 0.2968, 0.7351], ["H", "2i", 0.0572, 0.9921, 0.8113], ["H", "2i", 0.0103, 0.2662, 0.2925], ["H", "2i", 0.0184, 0.1052, 0.0665], ["H", "2i", 0.0265, 0.2007, 0.4823], ["H", "2i", 0.0616, 0.5321, 0.4175], ["H", "2i", 0.1235, 0.6219, 0.9371], ["H", "2i", 0.1347, 0.3293, 0.0076], ["H", "2i", 0.143, 0.9064, 0.1062], ["H", "2i", 0.1682, 0.2932, 0.8404], ["H", "2i", 0.199, 0.4268, 0.7266], ["H", "2i", 0.2473, 0.2027, 0.554], ["H", "2i", 0.2547, 0.0452, 0.478], ["H", "2i", 0.2334, 0.8799, 0.3506], ["H", "2i", 0.2935, 0.4917, 0.4877], ["H", "2i", 0.3025, 0.5793, 0.357], ["H", "2i", 0.3426, 0.6552, 0.0718], ["H", "2i", 0.3164, 0.8873, 0.6629], ["H", "2i", 0.3344, 0.7297, 0.5587], ["H", "2i", 0.3409, 0.652, 0.7121], ["H", "2i", 0.3761, 0.8273, 0.857], ["H", "2i", 0.4394, 0.5778, 0.1947], ["H", "2i", 0.3934, 0.9988, 0.9148], ["H", "2i", 0.44, 0.8071, 0.2597], ["H", "2i", 0.4673, 0.1912, 0.0358], ["H", "2i", 0.496, 0.4593, 0.0914], ["H", "2i", 0.4861, 0.9291, 0.3507]], "relaxed_in": "r²SCAN+rVV10", "starting_structure": "a measured one from the Crystallography Open Database"}, "ground_state": {"method": "r²SCAN+rVV10", "program": "our DFT code", "energy_above_hull_meV_per_atom": 65, "magnetic_order": "none"}, "notes_on_the_results": {"notes": ["Part of Si 3p lies far down, among the s bands, which pull its lower mark down to −11.5 eV, and can pull its centre too, which comes out at −3.84 eV, so neither is given as a value.", "Part of P 3p lies far down, among the s bands, which pull its lower mark down to −11.5 eV, and can pull its centre too, which comes out at −4.34 eV, so neither is given as a value.", "The rest of the states lies in shells that aren't named, such as most elements' outer s, or in no orbital, as between the atoms. At the conduction-band bottom it is so large that the named shells are a poor description.", "The remaining notes are on the crystal's structure and ground state.", "Its volume ends 7% smaller than in the measured structure from which it began. The calculation leaves out thermal and zero-point expansion."]}, "run_times": {"this_property": ["Our DFT code, r²SCAN+rVV10 single point with density of states (80 atoms, 36 k-points, 315-point k-mesh for the density of states): 7.0 min on 16 vCPUs (Intel Xeon)."]}}